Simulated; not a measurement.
{"formula": "Rb2HgMnBr6", "space_group": "C2/m", "property": "relaxed structure and formation energy", "method": {"name": "r²SCAN+U+rVV10 (U = 1.7 eV on Mn)", "program": "dft", "known_error": "On oxides and halides with a U in our tests, it missed measured formation enthalpies by 0.03 eV per atom and volumes by 2% on average. Its competing phases and elements may have used any of our builds. Put on one zero, their energies agreed within 0.13 meV per atom in nine of ten, but about one magnetic run in fifty ended in another state."}, "notes": ["A learned potential took the relaxation's first steps, and DFT finished it. No distortion of lower symmetry was looked for, except any that an order of spins or orbitals brings, so the crystal may be unstable against one.", "The values with spin–orbit coupling rest on a further run, with no atom moved and the spins started along c. All the others leave it out.", "The hull is built from a list of measured and predicted phases of these elements, in the same method. Most of those were relaxed by a learned potential and then loosely by DFT, which in a few left the potential's cell as it was.", "The energies of the metals with a U, and of O₂, F₂ and Cl₂, each have a shift that is fitted to measured formation enthalpies.", "A label such as Br1 counts that element's sites, in the structure's order.", "The crystal's structure is within 0.1 Å of space group I4/m.", "The formation energy is relative to bcc Rb, solid Hg, Mn's fitted energy and solid Br₂.", "Our list of phases has no other structure of this formula, so none was compared.", "Its gap is called direct or indirect in the zone of the magnetic cell, which is twice as large as the crystal's primitive cell and folds its bands.", "In our tests on five chlorides and bromides, the gap in r²SCAN with a U was up to 1.5 eV too narrow.", "r²SCAN+U+rVV10 can choose the wrong magnetic order, or give one to a crystal that really has none."], "values": {"formation_energy_eV_per_atom": -1.34, "energy_above_hull_meV_per_atom": 30, "band_gap_eV": 1.05, "gap_is_direct": true, "least_direct_gap_eV": 1.05, "density_g_per_cm3": 4.82, "volume_Å3_per_atom": 31.23, "magnetic_order": "antiferromagnetic", "kind_of_order_is_decided_in_this_method": true, "net_moment_μB_per_formula_unit": 0.0, "formation_energy_with_spin_orbit_eV_per_atom": -1.335, "band_gap_with_spin_orbit_eV": 1.04, "dimensions_of_bonding": 3, "is_polar": false, "nearest_neighbours_Å": {"Mn–Br": 2.66, "Hg–Br": 2.73, "Rb–Br": 3.46}, "neighbours": {"Rb": "12 Br (8 at 3.46 to 3.73 and 4 at 4.29 to 4.31 Å) [distorted RbBr₁₂ cuboctahedron]", "Hg": "6 Br (2 at 2.73, 2 at 2.76 and 2 at 2.94 Å) [HgBr₆ octahedron]", "Mn": "6 Br (2 at 2.66, 2 at 2.67 and 2 at 2.69 Å) [MnBr₆ octahedron]", "Br1": "1 Mn at 2.69 Å, 1 Hg at 2.94 Å (Mn–Br–Hg 180°) and 4 Rb (2 at 3.72 and 2 at 3.73 Å)", "Br2": "1 Mn at 2.67 Å, 1 Hg at 2.73 Å (Mn–Br–Hg 153°) and 2 Rb at 3.46 Å", "Br3": "1 Mn at 2.66 Å, 1 Hg at 2.76 Å (Mn–Br–Hg 154°) and 4 Rb (2 at 3.46 and 2 at 4.29 Å)"}, "lowest_mixture_of_other_formulas": [{"formula": "RbHgBr3", "space_group": "Pnma", "share_of_atoms": 0.5, "formation_energy_eV_per_atom": -1.157, "structure_is_by_analogy": true}, {"formula": "RbMnBr3", "space_group": "Pnma", "share_of_atoms": 0.5, "formation_energy_eV_per_atom": -1.585, "structure_is_by_analogy": true}], "energy_above_that_mixture_meV_per_atom": 30}, "structure": {"cell": {"a": 10.512, "b": 11.259, "c": 7.44, "beta": 134.82}, "sites": [["Rb", "4g", 0, 0.25, 0], ["Hg", "2c", 0, 0, 0.5], ["Mn", "2d", 0, 0.5, 0.5], ["Br", "4h", 0, 0.2608, 0.5], ["Br", "4i", 0.1947, 0, 0.3825], ["Br", "4i", 0.3133, 0, 0.0097]], "relaxed_in": "r²SCAN+U+rVV10 (U = 1.7 eV on Mn)", "before_relaxation": {"source": "a calculated one from the Alexandria database", "space_group": "P-1", "cell": {"a": 7.457, "b": 7.747, "c": 7.892, "alpha": 94.64, "beta": 116.62, "gamma": 117.18}, "sites": [["Rb", "2i", 0.4856, 0.2369, 0.7316], ["Hg", "1a", 0, 0, 0], ["Mn", "1g", 0, 0.5, 0.5], ["Br", "2i", 0.0199, 0.7552, 0.2947], ["Br", "2i", 0.1208, 0.8048, 0.8327], ["Br", "2i", 0.4616, 0.6743, 0.684]]}}, "notes_on_the_results": {"notes": ["The crystal's relaxation began in space group P-1 with 10 atoms in the primitive cell, and ended within 0.03 Å of the higher symmetry of space group C2/m.", "Through its 6 Br, Hg shares corners with 6 Mn. Through its 6 Br, Mn shares corners with 6 Hg. That count leaves out Rb.", "Occupations of the d shells' natural orbitals, out of 1 for each spin, with U = 1.7 eV on Mn: Mn, majority 1.00 × 3, 0.99, 0.98 and minority 0.10 × 2, 0.03 × 3."]}, "run_times": {"relaxation_and_ground_state": ["The learned potential PET-OMat, first guess at the structure, which DFT may not use (10 atoms): 8 s on 4 vCPUs (Intel Xeon).", "r²SCAN+U+rVV10 single point (10 atoms, 3×3×3 k-mesh, spin-polarised): 20 s on 4 vCPUs (Intel Xeon).", "r²SCAN+U+rVV10 single point, 13 runs (spin-polarised): from 5 s (20 atoms, 24 k-points, light settings) to 22 s (20 atoms, 32 k-points, light settings) on 16 vCPUs, summing to 2.8 min.", "r²SCAN+U+rVV10 relaxation, 6 runs (spin-polarised): from 13 s (10 atoms, 3×3×3 k-mesh, 9 steps) to 71 s (10 atoms, 4×4×4 k-mesh, 10 steps) on 16 vCPUs (Intel Xeon), summing to 3.4 min.", "r²SCAN+U+rVV10 single point with band energies, 3 runs (20 atoms, spin-polarised): from 13 s (72 k-points, bands at 14 k-points) to 64 s (72 k-points, bands at 73 k-points) on 16 vCPUs, summing to 95 s.", "r²SCAN+U+rVV10+SOC single point with band energies (20 atoms, 12 k-points, bands at 11 k-points): 61 s on 16 vCPUs (Intel Xeon).", "Together these used 2.4 vCPU-hours."]}}